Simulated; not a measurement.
{"formula": "Fe3RhAs8", "space_group": "P2/m", "property": "band gap", "method": {"name": "HSE06, without phonons or spin–orbit coupling", "program": "dft", "known_error": "In our tests HSE06 closed several narrow gaps, of up to 0.3 eV, and an optical one of 0.75 eV. A zero can also be false where the real crystal has a lower symmetry."}, "notes": ["The run keeps the crystal's symmetry, so it could miss a gap that needs orbitals or charges to order.", "The remaining notes are on the crystal's structure and ground state.", "r²SCAN puts the magnetic metals Cr, Fe and Co too low in energy beside many of their compounds, so one that has been made can seem unstable, most of all where that element is among its competing phases.", "r²SCAN can give a metal moments that are too large, or that the real one lacks, and can choose the wrong order."], "values": {"band_gap_eV": 0.0}, "structure": {"cell": {"a": 5.282, "b": 2.977, "c": 12.051, "beta": 90.05}, "sites": [["Fe", "1a", 0, 0, 0], ["Fe", "2n", 0.4985, 0.5, 0.7523], ["Rh", "1c", 0, 0, 0.5], ["As", "2m", 0.179, 0, 0.6895], ["As", "2m", 0.1822, 0, 0.1789], ["As", "2n", 0.32, 0.5, 0.933], ["As", "2n", 0.3355, 0.5, 0.4277]], "relaxed_in": "r²SCAN", "starting_structure": "a calculated one, made by putting other elements into a structure from the Materials Project or the Crystallography Open Database and relaxing it with the learned potential PET-OMat"}, "ground_state": {"method": "r²SCAN", "program": "dft", "energy_above_hull_meV_per_atom": 18, "band_gap_eV": 0.0, "magnetic_order": "ferrimagnetic"}, "notes_on_the_results": {"notes": ["Neither spin has a gap at the Fermi level in HSE06.", "HSE06's result is from a start with a U on the d or f orbitals (but none in the result), which ends 23 meV per atom below the usual start, with no atom moved."]}, "run_times": {"this_property": ["HSE06 single point with band energies, 2 runs (24 atoms, 50 k-points, bands at 11 k-points, spin-polarised): 57 min to 2.2 h each on 32 vCPUs.", "HSE06 single point (24 atoms, 50 k-points, spin-polarised): 42 min on 32 vCPUs (AMD EPYC).", "Together these used 123 vCPU-hours."]}}